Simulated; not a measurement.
{"formula": "SrNpF6", "space_group": "Fm-3m", "property": "relaxed structure and formation energy", "method": {"name": "r²SCAN+U (U = 1 eV on Np)", "program": "dft", "known_error": "On 18 oxides and halides of Np and Pu in our tests, each left out of the fit of its elements' energies, it missed measured formation enthalpies by 0.04 eV per atom on average, but, partly against estimated enthalpies, it put some halides 0.05 to 0.27 too low."}, "notes": ["A learned potential took the relaxation's first steps, and DFT finished it. No distortion of lower symmetry was looked for, except any that an order of spins or orbitals brings, so the crystal may be unstable against one.", "The values with spin–orbit coupling rest on a further run, with no atom moved and the spins started along c. All the others leave it out.", "The hull is built from a list of measured and predicted phases of these elements, in the same method. Most of those were relaxed by a learned potential and then loosely by DFT, which in a few left the potential's cell as it was.", "The energies of the metals with a U, and of O₂, F₂ and Cl₂, each have a shift that is fitted to measured formation enthalpies.", "In our tests on halides, partly against estimated enthalpies, the method favoured trivalent Np too much, by up to 0.25 eV per atom, which bears on the energy above the hull.", "The formation energy is relative to fcc Sr (ferromagnetic in r²SCAN, unlike the real metal; the moments lower that metal by about 8 meV per Sr atom), Np's fitted energy and F₂'s fitted energy.", "The moments on neptunium are the spins alone, without the orbital moment, which opposes the spin and is usually as large or larger. The real moments on neptunium, and their order, may be quite different, or they may vanish.", "Neptunium has no stable isotope, so this crystal is radioactive.", "The formation energy isn't corrected for spin–orbit coupling.", "In our tests on NpO₂ and PuO₂, the gap in r²SCAN+U was 0.9 to 1.4 eV too narrow (against the measured gaps in McCleskey et al., J. Appl. Phys. 113, 013515, 2013).", "With spin–orbit coupling a gap in r²SCAN+U is usually too narrow, so it needn't be nearer the real one than the gap without.", "r²SCAN+U can choose the wrong magnetic order, or give one to a crystal that really has none."], "caution": "Some of these results are doubtful; see the notes after them.", "structure": {"cell": {"a": 9.178}, "sites": [["Sr", "4a", 0, 0, 0], ["Np", "4b", 0.5, 0.5, 0.5], ["F", "24e", 0.2631, 0, 0]], "relaxed_in": "r²SCAN+U (U = 1 eV on Np)", "before_relaxation": {"source": "a calculated one from the Open Quantum Materials Database", "left_out_as_compressed": true, "compared_with": "the relaxed cell, which is over 3% larger"}}, "values": {"formation_energy_eV_per_atom": -4.019, "energy_above_hull_meV_per_atom": 93, "band_gap_eV": 3.02, "gap_is_direct": true, "least_direct_gap_eV": 3.02, "density_g_per_cm3": 3.77, "volume_Å3_per_atom": 24.16, "magnetic_order": "ferromagnetic", "kind_of_order_is_decided_in_this_method": false, "net_moment_μB_per_formula_unit": 3.0, "band_gap_with_spin_orbit_eV": 2.78, "dimensions_of_bonding": 3, "is_polar": false, "nearest_neighbours_Å": {"Np–F": 2.17, "Sr–F": 2.42}, "neighbours": {"Sr": "6 F at 2.42 Å [SrF₆ octahedron]", "Np": "6 F at 2.17 Å [NpF₆ octahedron]", "F": "1 Np at 2.17 Å and 1 Sr at 2.42 Å"}, "lowest_mixture_of_other_formulas": [{"formula": "Sr5Np3F22", "space_group": "P2_12_12", "share_of_atoms": 0.75, "formation_energy_eV_per_atom": -4.142, "structure_is_by_analogy": true}, {"formula": "NpF4", "space_group": "C2/c", "share_of_atoms": 0.25, "formation_energy_eV_per_atom": -3.96, "structure_is_from": "OQMD"}], "energy_above_that_mixture_meV_per_atom": 77}, "notes_on_the_results": {"notes": ["The lowest orders that were compared lie within 1 meV per magnetic atom of each other, so in this method the crystal would order only below about 10 K, if at all, unless other pairs of spins couple more strongly.", "Through its 6 F, Sr shares corners with 6 Np. Through its 6 F, Np shares corners with 6 Sr.", "The crystal lies 93 meV per atom above another structure of this formula, one from our own calculations in space group P2_1/m. That structure has a formation energy of −4.112 eV per atom and 13.7 Å³ per atom, and is listed with 16 atoms in its primitive cell. On its own mesh of k-points, that structure's gap is 2.4 eV in r²SCAN+U (a full calculation may find another magnetic order, and a gap that differs by about 1 eV).", "The relaxed crystal is itself among the listed phases, one from OQMD.", "The magnetic order is undecided, since the lowest states are too close to rank with confidence.", "Occupations of the f shells' natural orbitals, out of 1 for each spin, with U = 1 eV on Np: Np, majority 1.00 × 3, 0.11 × 3, 0.00 and minority 0.09 × 3, 0.03 × 3, 0.00. These 5f orbitals are found without spin–orbit coupling, which would mix them, so the real states are combinations of them.", "The electrons with a U may settle in several states, and this is the lowest that a search found in this cell.", "The band gap is direct, at L. Both edges of the gap belong to the majority spin. The conduction bands are as low at Γ, to within 0.01 eV."]}, "run_times": {"relaxation_and_ground_state": ["The learned potential PET-OMat, first guess at the structure, which DFT may not use (8 atoms): 12 s on 4 vCPUs (AMD EPYC).", "r²SCAN+U single point, 11 runs: from 4 s (8 atoms, 3×3×3 k-mesh, spin-polarised, light settings) to 40 s (16 atoms, 108 k-points, spin-polarised) on 4 vCPUs, summing to 2.4 min.", "r²SCAN+U search for the lowest filling of the orbitals, 2 runs (8 atoms, 16 k-points, spin-polarised, light settings): 3 to 49 s each on 4 vCPUs.", "r²SCAN+U relaxation (8 atoms, 4×4×4 k-mesh, spin-polarised, 5 steps): 35 s on 4 vCPUs (Intel Xeon).", "r²SCAN+U single point with band energies, 3 runs (8 atoms, spin-polarised): from 7 s (3×3×3 k-mesh, bands at 10 k-points) to 19 s (6×6×6 k-mesh, bands at 13 k-points) on 4 vCPUs, summing to 36 s.", "r²SCAN+U+SOC single point with band energies (8 atoms, 3×3×3 k-mesh, bands at 10 k-points): 58 s on 4 vCPUs (Intel Xeon).", "r²SCAN+U+SOC single point with band energies (8 atoms, 3×3×3 k-mesh, with a search for the band edges over many further k-points): 37 s on 16 vCPUs (AMD EPYC).", "Together these used 32 vCPU-minutes."]}}